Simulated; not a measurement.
{"formula": "Cs3GaU3S8", "space_group": "R-3m", "property": "band gap", "method": {"name": "HSE06, without phonons or spin–orbit coupling", "program": "dft", "known_error": "We have no test on such magnets, and in our tests on four magnetic dioxides of actinides HSE06 missed the measured gap by 0.3 eV on average."}, "notes": ["The least direct gap is taken within one spin.", "HSE06's band edges were sought on its k-mesh, at points where the ground state's bands lie at or near their edges, and where its own levels pointed to a narrower gap. So a place that symmetry doesn't fix is usually taken from those bands, and is only rough.", "Spin–orbit coupling, which is left out, splits a partly filled f shell, and may change this gap markedly.", "Coordinates of k are in the reciprocal axes of the conventional cell.", "The remaining notes are on the crystal's structure and ground state.", "A partly filled 5f shell has several states in r²SCAN, and a calculation can end in one that is up to 0.1 eV per atom above the lowest, with another gap and another ranking of the magnetic orders.", "The ground state's moments on uranium are the spins alone, without the orbital moments that spin–orbit coupling brings. The real moments on uranium, and their order, may be quite different, or they may vanish.", "r²SCAN puts the filled 5f levels of uranium too high and the empty ones too low, so the real gap may be much wider than r²SCAN's.", "r²SCAN+rVV10 can choose the wrong magnetic order, or give one to a crystal that really has none."], "caution": "Some of these results are doubtful; see the notes after them.", "structure": {"cell": {"a": 8.231, "c": 23.752}, "sites": [["Cs", "9d", 0.5, 0, 0.5], ["Ga", "3a", 0, 0, 0], ["U", "9e", 0.5, 0, 0], ["S", "6c", 0, 0, 0.2721], ["S", "18h", 0.1566, 0.8434, 0.6079]], "relaxed_in": "r²SCAN+rVV10", "starting_structure": "a calculated one from the Alexandria database"}, "values": {"band_gap_eV": 1.28, "gap_type": "between opposite spins", "valence_top_at": "near k = (0.35, 0.35, 0)", "conduction_bottom_at": "zone-boundary point k = (0.5, 0, 0.5)", "least_direct_gap_eV": 1.37, "least_direct_gap_at": "near k = (0.25, 0.37, 1)", "band_gap_with_spin_orbit_eV": null}, "ground_state": {"method": "r²SCAN+rVV10", "program": "dft", "energy_above_hull_meV_per_atom": 99, "band_gap_eV": 0.45, "band_gap_with_spin_orbit_eV": 0.46, "magnetic_order": "ferromagnetic", "kind_of_order_is_decided_in_this_method": false}, "notes_on_the_results": {"notes": ["The valence top is in the minority spin, and the conduction bottom in the other.", "HSE06's state is the lower of two that were found with the d or f orbitals filled differently, by 3 meV per atom.", "HSE06 with spin–orbit coupling isn't set up here for magnets. The change that the coupling makes in r²SCAN+rVV10 would leave a gap of 1.29 eV, but what it does to this partly filled shell there needn't hold in HSE06.", "The remaining notes are on the crystal's structure and ground state.", "The magnetic order is undecided, since the lowest states are too close to rank with confidence."]}, "run_times": {"this_property": ["HSE06 single point with band energies, 2 runs (15 atoms, 16 k-points, bands at 7 k-points, spin-polarised): 8.2 to 9.8 min each on 16 vCPUs (Intel Xeon).", "PBEsol+U single point, 2 runs (15 atoms, 9 k-points, spin-polarised): 26 to 69 s each on 4 vCPUs (Intel Xeon).", "PBEsol+U search for the lowest filling of the orbitals (15 atoms, 9 k-points, spin-polarised, light settings): 7.1 min on 4 vCPUs (Intel Xeon).", "Together these used 5.4 vCPU-hours."]}}